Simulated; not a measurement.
{"material": "amorphous SiO₂/largely crystalline HfO₂ with an oxide layer of 75% Ge and 25% Gd", "family": "dipole layers between amorphous silica and largely crystalline hafnia", "design": {"dopant": "Gd", "codopant": "Ge", "share": 75}, "added_cations_1e14_per_cm2": {"Gd": 1.81, "Ge": 5.44}, "method": "Learned potentials made this structure. NEP89 quenched the two films, and PET-MAD relaxed them, and then, with every mass set to 25 u, melted the middle of the stack at 5000 K, held it at 3200 K for 4.5 ps, cooled it to 1400 K in 9 ps and then to 100 K, and relaxed it. r²SCAN in VASP at 420 eV (PAW, Γ point, dipole correction) then relaxed it for up to 12 steps, towards 0.12 eV/Å. Atoms tagged 0 stayed where the potentials put them, and those tagged 2 moved as one body. A threshold shift is the vacuum step of a blank, which is the same stack with a layer of HfO₂, less this stack's. The learned potential is poor for open 4f shells, so it melted Y in place of Gd, and only the DFT relaxation tells the two apart. There Gd is trivalent, with its 4f electrons held in the core, so their levels are left out of the gap. Our DFT code has no PAW file of Eu, Gd or Yb with 4f in the core, so VASP calculated these cells. The undoped ones are our DFT code's.", "check_against_measurements": "This method missed its check: for six elements, differences between mean shifts were 0.32 V off, where 0.25 was allowed and predicting no change gives 0.44. That supports a large change's direction, and not its size. The other quantities are unchecked. Measured with Gd alone, in other stacks: about −0.35 V from a cap of unknown dose, though +0.11 V without the gate's silicon overlayer (Caraveo-Frescas et al., Applied Physics Letters, 2012). No measured shift was compared for Ge.", "limits": "There is no silicon channel, gate metal or fixed charge, and the layer was put at the interface by hand. The potentials have no explicit long-range electrostatics. PET-MAD's energies favour large dipoles more than r²SCAN's do, so it probably exaggerates differences between layers. The slab's free faces can set its gap. The melt's height is fixed by an assumed volume for each oxide, which the added thickness mostly repeats.", "note": "This is one small glass. Its step scatters from glass to glass by 0.6 to 1.2 V, depending on the layer, so only the mean of many is a prediction. A state's shares are of its weight inside VASP's PAW spheres, and another division would give other shares.", "zero_of_the_shifts": "The blank only adds HfO₂ to HfO₂, which should shift nothing, yet its vacuum step lies 0.26 ± 0.05 V from that of the stack with no layer, for an unknown cause. So the zero of these shifts is unsure by about that much, and those from the blank were mostly more negative than the measured ones. This layer's mean shift is negative from the blank and positive from the stack with no layer, so the calculation doesn't show which way it moves a threshold.", "threshold_shift_of_all_cells_V": {"mean": -0.176, "standard_error": 0.08, "cells": 125, "mean_from_the_stack_with_no_layer": 0.092}, "r2SCAN": {"vacuum_step_hafnia_less_silica_eV": -1.439, "slab_gap_eV": 3.61, "highest_filled_state_shares": {"O": 0.98, "Si": 0.01, "Hf": 0.0, "Gd": 0.01, "Ge": 0.0}, "lowest_empty_state_shares": {"O": 0.5, "Si": 0.03, "Hf": 0.11, "Gd": 0.04, "Ge": 0.32}, "threshold_shift_V": -0.188, "largest_force_left_eV_per_angstrom": 0.062, "dopants": {"Gd": {"effective_coordination_number": 4.24, "oxygen_bond_angstrom": 2.198, "share_of_its_oxygens_on_Si": 0.6, "share_of_its_oxygens_on_Hf": 0.4}, "Ge": {"effective_coordination_number": 3.95, "oxygen_bond_angstrom": 1.754, "share_of_its_oxygens_on_Si": 0.37, "share_of_its_oxygens_on_Hf": 0.47}}, "Si_O_Si_bridges": 38, "oxygens_on_one_Si": 20, "O_O_bonds": 0}, "structure_from_the_learned_potentials": {"cell_angstrom": [10.5, 10.5, 29.0], "elements": "O O O Si O Si Si Si O O O O O O Si O Si Si O O O O O O Si O Si O O Si Si Si O Si O O O Si Si O O O O O O O O Si O O O Si O Si O O O O O O Si O Si O Si O Si O Si O Si O O O O O O O Hf O O O O O O Hf Hf Hf O Hf O Hf O O Hf O O O O O O O O O O Hf O O Hf O O O O Hf O Hf Hf O O O O Hf O Hf O O Hf O O O Hf Hf O O Hf Hf Hf Hf O Hf Hf O O Hf Gd O Ge O O Gd Ge Ge O O Ge O Ge O Ge O O O O O O O O", "tags": "10100011111111100111100011000101010111110011101110101110000000100111000011211211212212221111122212121121122211221111222221211221111121222221222111111111111111111111111", "positions_angstrom": [[9.073, 8.14, 12.077], [4.009, 0.845, 5.712], [1.223, 1.731, 12.131], [4.506, 9.771, 5.826], [3.148, 3.468, 6.179], [2.521, 4.906, 6.775], [3.18, 4.978, 9.71], [9.065, 2.938, 9.224], [0.956, 9.982, 15.28], [0.694, 7.91, 10.162], [2.749, 5.381, 14.35], [9.392, 2.792, 16.486], [1.813, 5.592, 10.294], [8.146, 6.196, 13.187], [6.686, 2.771, 11.393], [4.399, 2.02, 8.072], [7.486, 9.611, 6.018], [4.13, 2.252, 9.674], [6.072, 1.665, 12.544], [3.265, 3.318, 12.459], [9.306, 5.144, 17.018], [7.993, 0.663, 5.877], [10.472, 0.589, 6.261], [8.596, 8.468, 5.604], [8.744, 9.509, 11.257], [7.062, 6.504, 10.83], [9.773, 7.464, 6.16], [3.448, 8.718, 5.115], [9.188, 4.302, 8.289], [2.789, 1.784, 12.232], [3.411, 1.947, 6.774], [8.446, 6.704, 11.659], [0.634, 7.739, 5.27], [10.223, 1.66, 11.534], [2.069, 1.305, 7.432], [3.121, 0.802, 13.542], [1.013, 6.469, 12.583], [0.689, 9.192, 16.722], [0.675, 6.496, 10.977], [7.416, 10.094, 11.856], [2.666, 6.396, 6.067], [0.243, 10.16, 8.657], [8.775, 8.912, 9.726], [4.543, 5.576, 10.347], [2.989, 3.371, 9.853], [9.349, 5.873, 6.087], [5.716, 10.008, 9.611], [1.185, 5.902, 14.075], [3.591, 1.155, 10.898], [8.902, 1.745, 8.155], [5.464, 2.803, 10.357], [9.834, 4.478, 6.8], [4.931, 7.95, 11.382], [3.927, 4.225, 17.893], [10.326, 2.57, 10.18], [1.863, 9.152, 6.956], [10.144, 7.732, 7.736], [6.03, 9.548, 5.245], [9.42, 3.087, 5.995], [0.948, 4.583, 6.949], [9.185, 1.55, 6.555], [3.348, 5.159, 8.133], [5.522, 6.899, 10.339], [7.209, 9.273, 7.581], [2.166, 7.961, 5.841], [5.063, 5.602, 13.219], [10.231, 8.666, 9.06], [7.87, 2.813, 10.311], [1.078, 0.036, 7.317], [4.611, 9.432, 7.424], [5.838, 8.989, 8.379], [5.655, 7.423, 8.767], [7.4, 2.638, 15.062], [3.021, 8.19, 19.847], [1.707, 4.333, 23.832], [1.351, 4.352, 20.187], [8.854, 0.28, 16.455], [4.146, 0.824, 23.882], [9.457, 1.359, 18.131], [0.725, 2.656, 18.201], [1.742, 2.586, 21.876], [9.825, 8.304, 16.981], [1.706, 0.833, 23.829], [6.958, 7.827, 23.833], [5.879, 1.482, 17.498], [5.583, 4.327, 22.359], [0.335, 4.329, 22.357], [8.252, 6.076, 23.457], [1.138, 2.17, 15.26], [5.959, 2.524, 19.262], [5.67, 7.811, 20.233], [2.084, 6.219, 19.802], [1.275, 7.082, 15.19], [4.148, 4.326, 23.883], [5.583, 0.825, 22.36], [9.396, 0.829, 23.885], [1.095, 5.894, 17.925], [1.744, 9.577, 21.875], [3.671, 5.725, 18.574], [9.399, 4.328, 23.882], [7.846, 2.845, 18.53], [0.475, 7.613, 19.953], [9.715, 2.58, 22.067], [5.385, 9.445, 17.756], [3.285, 0.526, 16.428], [8.25, 9.576, 23.458], [9.72, 9.581, 22.069], [4.466, 2.576, 22.069], [1.467, 9.585, 19.643], [3.703, 3.015, 18.994], [6.993, 6.078, 21.874], [9.718, 6.078, 22.063], [6.975, 3.929, 12.448], [1.901, 2.409, 19.78], [0.292, 4.705, 14.675], [0.545, 4.01, 16.596], [8.248, 2.578, 23.46], [4.468, 9.575, 22.067], [6.994, 9.572, 21.876], [6.958, 4.33, 23.83], [1.708, 7.826, 23.826], [6.88, 6.162, 19.762], [1.744, 6.074, 21.87], [9.642, 6.606, 18.432], [5.441, 3.884, 17.473], [4.468, 6.075, 22.066], [0.332, 0.831, 22.359], [5.523, 0.789, 20.22], [5.655, 0.36, 14.967], [5.866, 4.396, 20.179], [4.653, 9.489, 19.687], [7.918, 9.262, 17.485], [9.4, 7.826, 23.879], [8.256, 0.089, 18.953], [0.335, 7.827, 22.354], [5.586, 7.825, 22.36], [2.999, 6.075, 23.455], [2.998, 2.577, 23.458], [4.148, 7.825, 23.883], [7.613, 3.938, 16.807], [3.0, 9.574, 23.457], [6.992, 2.576, 21.877], [6.955, 0.826, 23.83], [2.646, 6.587, 16.557], [9.462, 1.536, 14.715], [7.066, 8.167, 15.975], [3.95, 4.332, 13.681], [6.798, 5.286, 15.271], [4.523, 6.876, 16.098], [5.33, 9.997, 11.614], [5.98, 1.971, 14.306], [6.75, 5.273, 13.489], [2.002, 8.401, 17.314], [8.717, 5.478, 19.704], [2.193, 0.8, 15.1], [2.746, 4.325, 16.742], [5.012, 0.302, 16.641], [4.71, 3.131, 14.717], [6.231, 6.716, 16.274], [9.975, 0.066, 11.318], [9.649, 5.902, 10.896], [0.546, 10.337, 17.913], [9.23, 2.123, 12.698], [2.995, 0.332, 19.517], [8.058, 7.808, 18.845], [0.491, 0.881, 20.222], [6.832, 5.857, 17.688]]}, "structure_after_r2SCAN": {"cell_angstrom": [10.5, 10.5, 29.0], "elements": "O O O Si O Si Si Si O O O O O O Si O Si Si O O O O O O Si O Si O O Si Si Si O Si O O O Si Si O O O O O O O O Si O O O Si O Si O O O O O O Si O Si O Si O Si O Si O Si O O O O O O O Hf O O O O O O Hf Hf Hf O Hf O Hf O O Hf O O O O O O O O O O Hf O O Hf O O O O Hf O Hf Hf O O O O Hf O Hf O O Hf O O O Hf Hf O O Hf Hf Hf Hf O Hf Hf O O Hf Gd O Ge O O Gd Ge Ge O O Ge O Ge O Ge O O O O O O O O", "tags": "10100011111111100111100011000101010111110011101110101110000000100111000011211211212212221111122212121121122211221111222221211221111121222221222111111111111111111111111", "positions_angstrom": [[9.163, 8.214, 12.066], [4.009, 0.845, 5.712], [1.332, 1.748, 12.128], [4.506, 9.771, 5.826], [3.148, 3.468, 6.179], [2.521, 4.906, 6.775], [3.266, 5.004, 9.717], [9.128, 2.94, 9.206], [1.228, 10.198, 15.242], [0.785, 7.972, 10.115], [2.983, 5.621, 14.304], [9.697, 2.987, 16.405], [1.932, 5.651, 10.326], [8.345, 6.212, 13.133], [6.774, 2.822, 11.363], [4.399, 2.02, 8.072], [7.486, 9.611, 6.018], [4.204, 2.28, 9.668], [6.212, 1.75, 12.533], [3.325, 3.438, 12.488], [9.617, 5.332, 16.961], [7.993, 0.663, 5.877], [10.472, 0.589, 6.261], [8.596, 8.468, 5.604], [8.805, 9.572, 11.244], [7.166, 6.566, 10.818], [9.773, 7.464, 6.16], [3.448, 8.718, 5.115], [9.188, 4.302, 8.289], [2.904, 1.889, 12.222], [3.411, 1.947, 6.774], [8.569, 6.769, 11.618], [0.634, 7.739, 5.27], [10.336, 1.725, 11.485], [2.069, 1.305, 7.432], [3.328, 0.919, 13.506], [1.157, 6.662, 12.555], [0.994, 9.369, 16.665], [0.798, 6.583, 10.963], [7.466, 10.133, 11.832], [2.666, 6.396, 6.067], [0.243, 10.16, 8.657], [8.808, 8.922, 9.733], [4.651, 5.563, 10.33], [3.071, 3.403, 9.889], [9.349, 5.873, 6.087], [5.712, 9.999, 9.62], [1.403, 6.131, 14.044], [3.679, 1.218, 10.901], [8.902, 1.745, 8.155], [5.564, 2.819, 10.307], [9.834, 4.478, 6.8], [5.007, 7.942, 11.394], [4.271, 4.415, 17.794], [10.44, 2.596, 10.108], [1.863, 9.152, 6.956], [10.144, 7.732, 7.736], [6.03, 9.548, 5.245], [9.42, 3.087, 5.995], [0.948, 4.583, 6.949], [9.185, 1.55, 6.555], [3.348, 5.159, 8.133], [5.604, 6.905, 10.343], [7.209, 9.273, 7.581], [2.166, 7.961, 5.841], [5.247, 5.704, 13.183], [10.252, 8.67, 9.048], [7.972, 2.816, 10.311], [1.078, 0.036, 7.317], [4.611, 9.432, 7.424], [5.838, 8.989, 8.379], [5.655, 7.423, 8.767], [7.66, 2.817, 15.008], [3.406, 8.373, 19.769], [2.133, 4.539, 23.72], [1.713, 4.559, 20.096], [9.13, 0.472, 16.408], [4.572, 1.03, 23.77], [9.749, 1.55, 18.052], [1.014, 2.855, 18.144], [2.168, 2.793, 21.763], [10.129, 8.495, 16.908], [2.132, 1.039, 23.716], [7.385, 8.034, 23.72], [6.159, 1.674, 17.468], [6.01, 4.534, 22.246], [0.761, 4.536, 22.244], [8.678, 6.282, 23.344], [1.474, 2.386, 15.242], [6.291, 2.724, 19.198], [6.064, 8.015, 20.145], [2.454, 6.433, 19.694], [1.536, 7.326, 15.137], [4.575, 4.532, 23.77], [6.009, 1.032, 22.247], [9.822, 1.035, 23.772], [1.434, 6.067, 17.824], [2.17, 9.784, 21.762], [4.005, 5.913, 18.474], [9.825, 4.534, 23.77], [8.162, 3.017, 18.438], [0.856, 7.812, 19.844], [10.141, 2.787, 21.954], [5.766, 9.61, 17.705], [3.583, 0.671, 16.416], [8.676, 9.782, 23.346], [10.146, 9.787, 21.956], [4.893, 2.782, 21.957], [1.863, 9.778, 19.533], [4.042, 3.215, 18.91], [7.42, 6.285, 21.761], [10.144, 6.285, 21.951], [7.076, 4.015, 12.375], [2.245, 2.623, 19.676], [0.57, 4.906, 14.661], [0.841, 4.192, 16.553], [8.675, 2.784, 23.347], [4.894, 9.781, 21.954], [7.421, 9.779, 21.763], [7.384, 4.536, 23.717], [2.134, 8.033, 23.714], [7.264, 6.364, 19.675], [2.171, 6.281, 21.758], [10.002, 6.81, 18.338], [5.788, 4.069, 17.386], [4.895, 6.282, 21.954], [0.759, 1.038, 22.247], [5.898, 0.985, 20.139], [5.934, 0.509, 14.95], [6.24, 4.599, 20.09], [5.025, 9.682, 19.635], [8.225, 9.446, 17.42], [9.826, 8.032, 23.766], [8.603, 0.254, 18.886], [0.762, 8.033, 22.242], [6.013, 8.031, 22.247], [3.426, 6.281, 23.342], [3.424, 2.784, 23.345], [4.574, 8.031, 23.77], [7.925, 4.128, 16.739], [3.426, 9.781, 23.344], [7.418, 2.783, 21.764], [7.382, 1.033, 23.717], [2.946, 6.769, 16.444], [9.802, 1.68, 14.642], [7.393, 8.334, 15.909], [4.11, 4.455, 13.664], [7.03, 5.43, 15.231], [4.822, 7.079, 16.027], [5.357, 10.018, 11.662], [6.23, 2.124, 14.281], [6.925, 5.337, 13.455], [2.313, 8.578, 17.256], [9.095, 5.674, 19.603], [2.494, 0.986, 15.098], [3.08, 4.51, 16.654], [5.317, 0.47, 16.623], [4.913, 3.251, 14.675], [6.529, 6.897, 16.216], [10.025, 0.14, 11.293], [9.782, 5.974, 10.866], [0.858, 10.522, 17.852], [9.365, 2.265, 12.632], [3.391, 0.497, 19.367], [8.399, 7.976, 18.748], [0.92, 1.07, 20.145], [7.149, 6.04, 17.627]]}, "run_times": ["melt and quench of 2 cells with the learned potential PET-MAD, 64 runs (167 atoms): 2,115 to 6,260 s each on 4 vCPUs (AMD EPYC, Intel Xeon).", "r²SCAN relaxation in VASP, 127 runs (167 atoms): 898 to 16,058 s each on 16 vCPUs (AMD EPYC, Intel Xeon).", "HSE06 single point in VASP, 4 runs (167 atoms): 1,691 to 2,529 s each on 16 vCPUs (AMD EPYC).", "r²SCAN relaxation in VASP, with no result as it passed its time limit: 24,004 s on 16 vCPUs (AMD EPYC)."]}